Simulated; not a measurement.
{"material": "amorphous Ca₀.₆Ti₀.₄O₁.₄ on GaN", "family": "amorphous insulators on GaN and silicon carbide", "design": {"channel": "GaN", "host": "Ca", "guest": "Ti", "share": 0.4, "nitrogen": 0}, "what": "one periodic stack of amorphous Ca₀.₆Ti₀.₄O₁.₄ and GaN(0001), with two interfaces", "formula": "Ca28Ga120Ti19H18N120O75", "method": "Quenched from the melt with the learned potential PET-MAD, and partly relaxed in r²SCAN with the channel's inner planes held. The barriers use this stack's line-up, HSE06 edges for the channel, and dielectric-dependent PBE0 edges for the vibrating glass. The channel is two mirrored halves, whose backs are capped with hydrogen and face each other across a gap.", "check_against_measurements": {"summary": "Barriers for holes were compared with 18 photoemission values from three groups, mostly of simple oxides on GaN. A change of insulator within one group's values was 0.63 eV off, against 1.03 eV for predicting no change, but among the metal oxides alone it was hardly better than predicting no change. Barriers for electrons failed the same check (1.6 eV off, no better than no change), and oxynitrides, the interface's own dipole and the other properties are unchecked.", "properties": {"barrier for holes": {"bar": "missed, with an error in a change of 0.63 eV, where 0.5 was allowed and predicting no change gives 1.03", "least_change_taken_as_resolved": "0.65 eV"}}, "failed": {"barrier for electrons": "an error in a change of 1.63 eV, against a bar of 0.50 and 1.60 for predicting no change"}}, "known_limit": "Against 12 measured cases on GaN and SiC, ten of this method's conduction edges were within about 0.8 eV, as often high as low. MgO's was about 3 eV too low, and that of an oxide of Al and Ti 1.5 eV too high. So a change in the barrier for electrons between insulators was no better than predicting none.", "caveats": ["By our own rule, a cell is partly crystallised if its cations' strongest Bragg peak is over half a perfect crystal's. Glassy ones have 0.15 to 0.4 of it, and some lie between.", "The hybrid's gaps of these glasses can miss those of real films by about 2 eV either way. Silica's is 9.9 eV against a measured 8.9 (Afanas'ev and Stesmans, 2000), and MgO's barriers on GaN are 2.3 eV for holes and 0.1 for electrons, against a measured 1.2 and 2.8 (Supardan and colleagues, 2019)."], "quench_ps": 13.8, "partly_crystallised": false, "strongest_bragg_peak_of_the_cations": 0.2, "barriers_ev": {"electrons": 2.054, "holes": 0.749}, "r2scan_gap_at_one_k_point_ev": 2.236, "largest_force_left_ev_angstrom": 0.128, "structure_from_learned_potential": {"lattice_angstrom": [[9.567, 5.524, 0.0], [-9.567, 5.524, 0.0], [0.0, 0.0, 49.348]], "sites_fractional": [["Ga", 0.9952, 0.4934, 0.5669], ["Ga", 0.1655, 0.838, 0.5698], ["Ga", 0.9954, 0.9979, 0.5706], ["Ga", 0.1691, 0.3334, 0.5697], ["Ga", 0.3355, 0.6713, 0.5705], ["Ga", 0.3327, 0.1677, 0.5595], ["Ga", 0.5064, 0.5021, 0.5705], ["Ga", 0.6665, 0.8327, 0.5691], ["Ga", 0.5067, 0.9982, 0.5666], ["Ga", 0.6655, 0.3305, 0.5661], ["Ga", 0.8402, 0.6689, 0.5714], ["Ga", 0.835, 0.1618, 0.5665], ["N", 0.1649, 0.6673, 0.5572], ["N", 0.3369, 0.001, 0.5553], ["N", 0.1633, 0.1641, 0.5557], ["N", 0.3363, 0.5023, 0.5573], ["N", 0.4997, 0.8293, 0.5547], ["N", 0.5005, 0.3346, 0.5544], ["N", 0.6719, 0.6679, 0.5568], ["N", 0.833, 0.9962, 0.5548], ["N", 0.6695, 0.1656, 0.554], ["N", 0.8317, 0.4999, 0.555], ["N", 0.0011, 0.8369, 0.556], ["N", 0.0035, 0.3301, 0.555], ["Ga", 0.1671, 0.667, 0.5167], ["Ga", 0.3334, 0.9975, 0.5149], ["Ga", 0.1628, 0.166, 0.5153], ["Ga", 0.3342, 0.5009, 0.5171], ["Ga", 0.5001, 0.8316, 0.5157], ["Ga", 0.5023, 0.3363, 0.5146], ["Ga", 0.6683, 0.6673, 0.517], ["Ga", 0.8329, 0.9987, 0.5158], ["Ga", 0.6673, 0.1665, 0.5151], ["Ga", 0.8337, 0.5015, 0.5158], ["Ga", 0.9994, 0.8335, 0.5167], ["Ga", 0.0006, 0.333, 0.5156], ["N", 0.0, 0.5, 0.503], ["N", 0.1667, 0.8333, 0.503], ["N", 0.0, 0.0, 0.503], ["N", 0.1667, 0.3333, 0.503], ["N", 0.3333, 0.6667, 0.503], ["N", 0.3333, 0.1667, 0.503], ["N", 0.5, 0.5, 0.503], ["N", 0.6667, 0.8333, 0.503], ["N", 0.5, 0.0, 0.503], ["N", 0.6667, 0.3333, 0.503], ["N", 0.8333, 0.6667, 0.503], ["N", 0.8333, 0.1667, 0.503], ["Ga", 0.0, 0.5, 0.4633], ["Ga", 0.1667, 0.8333, 0.4633], ["Ga", 0.0, 0.0, 0.4633], ["Ga", 0.1667, 0.3333, 0.4633], ["Ga", 0.3333, 0.6667, 0.4633], ["Ga", 0.3333, 0.1667, 0.4633], ["Ga", 0.5, 0.5, 0.4633], ["Ga", 0.6667, 0.8333, 0.4633], ["Ga", 0.5, 0.0, 0.4633], ["Ga", 0.6667, 0.3333, 0.4633], ["Ga", 0.8333, 0.6667, 0.4633], ["Ga", 0.8333, 0.1667, 0.4633], ["N", 0.1667, 0.6667, 0.4503], ["N", 0.3333, 1.0, 0.4503], ["N", 0.1667, 0.1667, 0.4503], ["N", 0.3333, 0.5, 0.4503], ["N", 0.5, 0.8333, 0.4503], ["N", 0.5, 0.3333, 0.4503], ["N", 0.6667, 0.6667, 0.4503], ["N", 0.8333, 1.0, 0.4503], ["N", 0.6667, 0.1667, 0.4503], ["N", 0.8333, 0.5, 0.4503], ["N", 0.0, 0.8333, 0.4503], ["N", 1.0, 0.3333, 0.4503], ["Ga", 0.1667, 0.6667, 0.4107], ["Ga", 0.3333, 1.0, 0.4107], ["Ga", 0.1667, 0.1667, 0.4107], ["Ga", 0.3333, 0.5, 0.4107], ["Ga", 0.5, 0.8333, 0.4107], ["Ga", 0.5, 0.3333, 0.4107], ["Ga", 0.6667, 0.6667, 0.4107], ["Ga", 0.8333, 1.0, 0.4107], ["Ga", 0.6667, 0.1667, 0.4107], ["Ga", 0.8333, 0.5, 0.4107], ["Ga", 0.0, 0.8333, 0.4107], ["Ga", 1.0, 0.3333, 0.4107], ["N", 0.0, 0.5, 0.3977], ["N", 0.1667, 0.8333, 0.3977], ["N", 0.0, 0.0, 0.3977], ["N", 0.1667, 0.3333, 0.3977], ["N", 0.3333, 0.6667, 0.3977], ["N", 0.3333, 0.1667, 0.3977], ["N", 0.5, 0.5, 0.3977], ["N", 0.6667, 0.8333, 0.3977], ["N", 0.5, 0.0, 0.3977], ["N", 0.6667, 0.3333, 0.3977], ["N", 0.8333, 0.6667, 0.3977], ["N", 0.8333, 0.1667, 0.3977], ["Ga", 0.0, 0.5, 0.358], ["Ga", 0.1667, 0.8333, 0.358], ["Ga", 0.0, 0.0, 0.358], ["Ga", 0.1667, 0.3333, 0.358], ["Ga", 0.3333, 0.6667, 0.358], ["Ga", 0.3333, 0.1667, 0.358], ["Ga", 0.5, 0.5, 0.358], ["Ga", 0.6667, 0.8333, 0.358], ["Ga", 0.5, 0.0, 0.358], ["Ga", 0.6667, 0.3333, 0.358], ["Ga", 0.8333, 0.6667, 0.358], ["Ga", 0.8333, 0.1667, 0.358], ["N", 0.1667, 0.6667, 0.3451], ["N", 0.3333, 1.0, 0.3451], ["N", 0.1667, 0.1667, 0.3451], ["N", 0.3333, 0.5, 0.3451], ["N", 0.5, 0.8333, 0.3451], ["N", 0.5, 0.3333, 0.3451], ["N", 0.6667, 0.6667, 0.3451], ["N", 0.8333, 1.0, 0.3451], ["N", 0.6667, 0.1667, 0.3451], ["N", 0.8333, 0.5, 0.3451], ["N", 0.0, 0.8333, 0.3451], ["N", 1.0, 0.3333, 0.3451], ["H", 0.3333, 1.0, 0.3244], ["H", 0.1667, 0.1667, 0.3244], ["H", 0.3333, 0.5, 0.3244], ["H", 0.5, 0.8333, 0.3244], ["H", 0.6667, 0.6667, 0.3244], ["H", 0.6667, 0.1667, 0.3244], ["H", 0.8333, 0.5, 0.3244], ["H", 0.0, 0.8333, 0.3244], ["H", 1.0, 0.3333, 0.3244], ["Ga", 0.9957, 0.4974, 0.0012], ["Ga", 0.1553, 0.8291, 0.9988], ["Ga", 0.9976, 0.0019, 0.9985], ["Ga", 0.1639, 0.3367, 0.9996], ["Ga", 0.3299, 0.6661, 0.9983], ["Ga", 0.3269, 0.1675, 0.9988], ["Ga", 0.498, 0.5006, 0.0006], ["Ga", 0.6652, 0.8345, 0.9999], ["Ga", 0.4948, 0.0001, 0.0013], ["Ga", 0.66, 0.33, 0.9996], ["Ga", 0.8301, 0.6675, 0.0], ["Ga", 0.8305, 0.1663, 0.0025], ["N", 0.1633, 0.6662, 0.0126], ["N", 0.325, 0.9977, 0.0115], ["N", 0.1641, 0.1697, 0.0124], ["N", 0.3317, 0.5022, 0.0127], ["N", 0.4959, 0.832, 0.0124], ["N", 0.4947, 0.3309, 0.013], ["N", 0.6654, 0.6695, 0.0131], ["N", 0.831, 0.9995, 0.0135], ["N", 0.6613, 0.1662, 0.0139], ["N", 0.8276, 0.4977, 0.0126], ["N", 0.9951, 0.834, 0.013], ["N", 0.997, 0.3331, 0.0137], ["Ga", 0.167, 0.6671, 0.0522], ["Ga", 0.3316, 0.9997, 0.052], ["Ga", 0.1664, 0.167, 0.0521], ["Ga", 0.3332, 0.5005, 0.0523], ["Ga", 0.4995, 0.8326, 0.0523], ["Ga", 0.4992, 0.3327, 0.0524], ["Ga", 0.6669, 0.6674, 0.0526], ["Ga", 0.8335, 0.9993, 0.0527], ["Ga", 0.666, 0.167, 0.0531], ["Ga", 0.8323, 0.4996, 0.0524], ["Ga", 0.9996, 0.8337, 0.0523], ["Ga", 0.0003, 0.3335, 0.0531], ["N", 0.0, 0.5, 0.0656], ["N", 0.1667, 0.8333, 0.0656], ["N", 0.0, 0.0, 0.0656], ["N", 0.1667, 0.3333, 0.0656], ["N", 0.3333, 0.6667, 0.0656], ["N", 0.3333, 0.1667, 0.0656], ["N", 0.5, 0.5, 0.0656], ["N", 0.6667, 0.8333, 0.0656], ["N", 0.5, 0.0, 0.0656], ["N", 0.6667, 0.3333, 0.0656], ["N", 0.8333, 0.6667, 0.0656], ["N", 0.8333, 0.1667, 0.0656], ["Ga", 0.0, 0.5, 0.1053], ["Ga", 0.1667, 0.8333, 0.1053], ["Ga", 0.0, 0.0, 0.1053], ["Ga", 0.1667, 0.3333, 0.1053], ["Ga", 0.3333, 0.6667, 0.1053], ["Ga", 0.3333, 0.1667, 0.1053], ["Ga", 0.5, 0.5, 0.1053], ["Ga", 0.6667, 0.8333, 0.1053], ["Ga", 0.5, 0.0, 0.1053], ["Ga", 0.6667, 0.3333, 0.1053], ["Ga", 0.8333, 0.6667, 0.1053], ["Ga", 0.8333, 0.1667, 0.1053], ["N", 0.1667, 0.6667, 0.1182], ["N", 0.3333, 1.0, 0.1182], ["N", 0.1667, 0.1667, 0.1182], ["N", 0.3333, 0.5, 0.1182], ["N", 0.5, 0.8333, 0.1182], ["N", 0.5, 0.3333, 0.1182], ["N", 0.6667, 0.6667, 0.1182], ["N", 0.8333, 1.0, 0.1182], ["N", 0.6667, 0.1667, 0.1182], ["N", 0.8333, 0.5, 0.1182], ["N", 0.0, 0.8333, 0.1182], ["N", 1.0, 0.3333, 0.1182], ["Ga", 0.1667, 0.6667, 0.1579], ["Ga", 0.3333, 1.0, 0.1579], ["Ga", 0.1667, 0.1667, 0.1579], ["Ga", 0.3333, 0.5, 0.1579], ["Ga", 0.5, 0.8333, 0.1579], ["Ga", 0.5, 0.3333, 0.1579], ["Ga", 0.6667, 0.6667, 0.1579], ["Ga", 0.8333, 1.0, 0.1579], ["Ga", 0.6667, 0.1667, 0.1579], ["Ga", 0.8333, 0.5, 0.1579], ["Ga", 0.0, 0.8333, 0.1579], ["Ga", 1.0, 0.3333, 0.1579], ["N", 0.0, 0.5, 0.1709], ["N", 0.1667, 0.8333, 0.1709], ["N", 0.0, 0.0, 0.1709], ["N", 0.1667, 0.3333, 0.1709], ["N", 0.3333, 0.6667, 0.1709], ["N", 0.3333, 0.1667, 0.1709], ["N", 0.5, 0.5, 0.1709], ["N", 0.6667, 0.8333, 0.1709], ["N", 0.5, 0.0, 0.1709], ["N", 0.6667, 0.3333, 0.1709], ["N", 0.8333, 0.6667, 0.1709], ["N", 0.8333, 0.1667, 0.1709], ["Ga", 0.0, 0.5, 0.2105], ["Ga", 0.1667, 0.8333, 0.2105], ["Ga", 0.0, 0.0, 0.2105], ["Ga", 0.1667, 0.3333, 0.2105], ["Ga", 0.3333, 0.6667, 0.2105], ["Ga", 0.3333, 0.1667, 0.2105], ["Ga", 0.5, 0.5, 0.2105], ["Ga", 0.6667, 0.8333, 0.2105], ["Ga", 0.5, 0.0, 0.2105], ["Ga", 0.6667, 0.3333, 0.2105], ["Ga", 0.8333, 0.6667, 0.2105], ["Ga", 0.8333, 0.1667, 0.2105], ["N", 0.1667, 0.6667, 0.2235], ["N", 0.3333, 1.0, 0.2235], ["N", 0.1667, 0.1667, 0.2235], ["N", 0.3333, 0.5, 0.2235], ["N", 0.5, 0.8333, 0.2235], ["N", 0.5, 0.3333, 0.2235], ["N", 0.6667, 0.6667, 0.2235], ["N", 0.8333, 1.0, 0.2235], ["N", 0.6667, 0.1667, 0.2235], ["N", 0.8333, 0.5, 0.2235], ["N", 0.0, 0.8333, 0.2235], ["N", 1.0, 0.3333, 0.2235], ["H", 0.3333, 1.0, 0.2442], ["H", 0.1667, 0.1667, 0.2442], ["H", 0.3333, 0.5, 0.2442], ["H", 0.5, 0.8333, 0.2442], ["H", 0.6667, 0.6667, 0.2442], ["H", 0.6667, 0.1667, 0.2442], ["H", 0.8333, 0.5, 0.2442], ["H", 0.0, 0.8333, 0.2442], ["H", 1.0, 0.3333, 0.2442], ["O", 0.1312, 0.1813, 0.7637], ["O", 0.9742, 0.3064, 0.9095], ["O", 0.6633, 0.002, 0.6483], ["O", 0.2482, 0.3559, 0.6601], ["Ti", 0.6277, 0.1938, 0.7806], ["O", 0.4222, 0.0637, 0.9154], ["Ti", 0.1406, 0.2118, 0.6377], ["Ca", 0.373, 0.52, 0.6282], ["O", 0.8699, 0.5489, 0.7864], ["O", 0.2575, 0.4858, 0.9113], ["O", 0.3615, 0.9725, 0.8429], ["O", 0.974, 0.0118, 0.6076], ["O", 0.5332, 0.3564, 0.9187], ["O", 0.7117, 0.103, 0.7612], ["Ca", 0.0977, 0.4804, 0.876], ["O", 0.6767, 0.6459, 0.9161], ["Ca", 0.9145, 0.0039, 0.6923], ["Ti", 0.3173, 0.4016, 0.7008], ["O", 0.0775, 0.6144, 0.6669], ["O", 0.181, 0.4571, 0.7023], ["O", 0.7034, 0.073, 0.915], ["O", 0.8011, 0.8609, 0.6529], ["O", 0.9346, 0.3817, 0.7518], ["Ca", 0.3945, 0.582, 0.8128], ["Ti", 0.188, 0.5105, 0.9401], ["O", 0.3405, 0.2506, 0.7023], ["O", 0.6747, 0.8637, 0.9618], ["Ti", 0.873, 0.5237, 0.7509], ["Ca", 0.2809, 0.8703, 0.7544], ["Ti", 0.7506, 0.3831, 0.8373], ["O", 0.9978, 0.2363, 0.8585], ["O", 0.2416, 0.6307, 0.8407], ["O", 0.3819, 0.8979, 0.6533], ["Ca", 0.7046, 0.5035, 0.6304], ["O", 0.187, 0.3222, 0.6065], ["O", 0.8321, 0.6591, 0.9621], ["Ca", 0.1216, 0.6583, 0.6241], ["O", 0.989, 0.4889, 0.9627], ["O", 0.8762, 0.6724, 0.6075], ["Ca", 0.2663, 0.04, 0.6857], ["Ti", 0.8873, 0.1417, 0.891], ["O", 0.6422, 0.3167, 0.9616], ["O", 0.6642, 0.3228, 0.7548], ["O", 0.0481, 0.6639, 0.7383], ["O", 0.8108, 0.2559, 0.8111], ["O", 0.49, 0.5469, 0.6936], ["O", 0.3251, 0.1707, 0.9604], ["Ca", 0.3677, 0.0514, 0.6225], ["O", 0.4965, 0.7176, 0.6549], ["O", 0.504, 0.0077, 0.9628], ["O", 0.3167, 0.6658, 0.9606], ["O", 0.5748, 0.6683, 0.7818], ["Ti", 0.6562, 0.5246, 0.9412], ["O", 0.6914, 0.8228, 0.7038], ["Ca", 0.3097, 0.8478, 0.937], ["O", 0.8373, 0.5272, 0.9203], ["Ti", 0.2699, 0.3461, 0.7715], ["Ti", 0.7583, 0.2392, 0.727], ["O", 0.7366, 0.0576, 0.8623], ["O", 0.8081, 0.163, 0.9653], ["Ti", 0.8095, 0.3024, 0.6179], ["Ti", 0.328, 0.809, 0.8257], ["O", 0.7043, 0.5204, 0.8384], ["O", 0.9685, 0.455, 0.6038], ["O", 0.0441, 0.8976, 0.6855], ["Ca", 0.5825, 0.966, 0.6969], ["O", 0.5993, 0.2848, 0.81], ["Ti", 0.9882, 0.6294, 0.9432], ["O", 0.1777, 0.8693, 0.6062], ["O", 0.3851, 0.3578, 0.7993], ["O", 0.4437, 0.064, 0.7786], ["O", 0.5291, 0.5152, 0.9645], ["O", 0.1221, 0.7985, 0.9615], ["O", 0.2298, 0.7588, 0.7936], ["O", 0.501, 0.9838, 0.6033], ["O", 0.8336, 0.1536, 0.7073], ["O", 0.8625, 0.0404, 0.8085], ["Ca", 0.6789, 0.4973, 0.8834], ["O", 0.7259, 0.6021, 0.6711], ["Ca", 0.945, 0.2106, 0.7746], ["Ti", 0.499, 0.8663, 0.6311], ["O", 0.8248, 0.4123, 0.7088], ["Ca", 0.1349, 0.1855, 0.9359], ["Ca", 0.5803, 0.646, 0.7374], ["O", 0.4912, 0.8212, 0.8185], ["Ca", 0.0032, 0.8646, 0.6364], ["O", 0.9667, 0.1469, 0.6528], ["Ca", 0.969, 0.3707, 0.6803], ["Ca", 0.814, 0.3185, 0.9334], ["Ca", 0.6444, 0.5074, 0.7934], ["Ca", 0.5402, 0.0687, 0.8757], ["O", 0.3731, 0.8027, 0.7211], ["O", 0.7449, 0.5775, 0.7364], ["O", 0.9533, 0.0404, 0.9053], ["Ca", 0.9403, 0.6629, 0.6963], ["O", 0.1859, 0.4445, 0.7849], ["O", 0.3544, 0.4478, 0.7398], ["Ti", 0.8068, 0.9941, 0.6288], ["O", 0.5839, 0.1577, 0.7103], ["Ti", 0.6468, 0.7117, 0.6743], ["Ti", 0.4748, 0.2026, 0.9398], ["Ti", 0.6656, 0.014, 0.9497], ["Ca", 0.5992, 0.378, 0.7103], ["Ca", 0.0503, 0.5387, 0.8076], ["O", 0.16, 0.3604, 0.9627], ["O", 0.0011, 0.0111, 0.9623], ["Ca", 0.2892, 0.6831, 0.6835], ["O", 0.3401, 0.6883, 0.6083], ["O", 0.6578, 0.3073, 0.6032], ["Ca", 0.1675, 0.54, 0.743], ["O", 0.525, 0.4889, 0.6065], ["O", 0.6649, 0.2943, 0.8681], ["O", 0.7975, 0.3461, 0.6505], ["O", 0.2174, 0.0993, 0.6434], ["O", 0.9345, 0.4756, 0.8469], ["Ca", 0.374, 0.1457, 0.8141], ["Ti", 0.8528, 0.1478, 0.8342], ["Ca", 0.6568, 0.8949, 0.7889], ["O", 0.6638, 0.8594, 0.6061], ["O", 0.1251, 0.638, 0.9199], ["O", 0.8262, 0.1535, 0.6043], ["Ca", 0.843, 0.8542, 0.9352]]}, "structure_after_r2scan": {"lattice_angstrom": [[9.567, 5.524, 0.0], [-9.567, 5.524, 0.0], [0.0, 0.0, 49.348]], "sites_fractional": [["Ga", 0.9994, 0.4981, 0.5676], ["Ga", 0.1631, 0.8344, 0.57], ["Ga", 0.9952, 0.999, 0.5708], ["Ga", 0.1691, 0.3341, 0.5699], ["Ga", 0.337, 0.6718, 0.5705], ["Ga", 0.3332, 0.1688, 0.5597], ["Ga", 0.5059, 0.5018, 0.5704], ["Ga", 0.6672, 0.8344, 0.5695], ["Ga", 0.5072, 0.9986, 0.5671], ["Ga", 0.6687, 0.3318, 0.5669], ["Ga", 0.8375, 0.6681, 0.5714], ["Ga", 0.8354, 0.1636, 0.5673], ["N", 0.1678, 0.6686, 0.5567], ["N", 0.3359, 0.0007, 0.5559], ["N", 0.1635, 0.165, 0.5557], ["N", 0.3363, 0.5021, 0.5572], ["N", 0.501, 0.8308, 0.5548], ["N", 0.5027, 0.3347, 0.5548], ["N", 0.6705, 0.6689, 0.5568], ["N", 0.8332, 0.9983, 0.5551], ["N", 0.67, 0.1662, 0.5544], ["N", 0.834, 0.501, 0.5552], ["N", 0.0002, 0.8369, 0.5562], ["N", 0.0035, 0.3321, 0.5554], ["Ga", 0.1674, 0.6669, 0.5167], ["Ga", 0.3333, 0.9974, 0.5154], ["Ga", 0.1627, 0.1661, 0.5155], ["Ga", 0.3341, 0.501, 0.5172], ["Ga", 0.5003, 0.8318, 0.5159], ["Ga", 0.5029, 0.3365, 0.5149], ["Ga", 0.6681, 0.6677, 0.5171], ["Ga", 0.8328, 0.9991, 0.516], ["Ga", 0.6675, 0.1666, 0.5154], ["Ga", 0.8341, 0.5016, 0.5161], ["Ga", 0.9992, 0.8335, 0.5169], ["Ga", 0.0005, 0.3333, 0.5161], ["N", 0.0, 0.5, 0.503], ["N", 0.1667, 0.8333, 0.503], ["N", 0.0, 0.0, 0.503], ["N", 0.1667, 0.3333, 0.503], ["N", 0.3333, 0.6667, 0.503], ["N", 0.3333, 0.1667, 0.503], ["N", 0.5, 0.5, 0.503], ["N", 0.6667, 0.8333, 0.503], ["N", 0.5, 0.0, 0.503], ["N", 0.6667, 0.3333, 0.503], ["N", 0.8333, 0.6667, 0.503], ["N", 0.8333, 0.1667, 0.503], ["Ga", 0.0, 0.5, 0.4633], ["Ga", 0.1667, 0.8333, 0.4633], ["Ga", 0.0, 0.0, 0.4633], ["Ga", 0.1667, 0.3333, 0.4633], ["Ga", 0.3333, 0.6667, 0.4633], ["Ga", 0.3333, 0.1667, 0.4633], ["Ga", 0.5, 0.5, 0.4633], ["Ga", 0.6667, 0.8333, 0.4633], ["Ga", 0.5, 0.0, 0.4633], ["Ga", 0.6667, 0.3333, 0.4633], ["Ga", 0.8333, 0.6667, 0.4633], ["Ga", 0.8333, 0.1667, 0.4633], ["N", 0.1667, 0.6667, 0.4503], ["N", 0.3333, 1.0, 0.4503], ["N", 0.1667, 0.1667, 0.4503], ["N", 0.3333, 0.5, 0.4503], ["N", 0.5, 0.8333, 0.4503], ["N", 0.5, 0.3333, 0.4503], ["N", 0.6667, 0.6667, 0.4503], ["N", 0.8333, 1.0, 0.4503], ["N", 0.6667, 0.1667, 0.4503], ["N", 0.8333, 0.5, 0.4503], ["N", 0.0, 0.8333, 0.4503], ["N", 1.0, 0.3333, 0.4503], ["Ga", 0.1667, 0.6667, 0.4107], ["Ga", 0.3333, 1.0, 0.4107], ["Ga", 0.1667, 0.1667, 0.4107], ["Ga", 0.3333, 0.5, 0.4107], ["Ga", 0.5, 0.8333, 0.4107], ["Ga", 0.5, 0.3333, 0.4107], ["Ga", 0.6667, 0.6667, 0.4107], ["Ga", 0.8333, 1.0, 0.4107], ["Ga", 0.6667, 0.1667, 0.4107], ["Ga", 0.8333, 0.5, 0.4107], ["Ga", 0.0, 0.8333, 0.4107], ["Ga", 1.0, 0.3333, 0.4107], ["N", 0.0, 0.5, 0.3977], ["N", 0.1667, 0.8333, 0.3977], ["N", 0.0, 0.0, 0.3977], ["N", 0.1667, 0.3333, 0.3977], ["N", 0.3333, 0.6667, 0.3977], ["N", 0.3333, 0.1667, 0.3977], ["N", 0.5, 0.5, 0.3977], ["N", 0.6667, 0.8333, 0.3977], ["N", 0.5, 0.0, 0.3977], ["N", 0.6667, 0.3333, 0.3977], ["N", 0.8333, 0.6667, 0.3977], ["N", 0.8333, 0.1667, 0.3977], ["Ga", 0.0, 0.5, 0.358], ["Ga", 0.1667, 0.8333, 0.358], ["Ga", 0.0, 0.0, 0.358], ["Ga", 0.1667, 0.3333, 0.358], ["Ga", 0.3333, 0.6667, 0.358], ["Ga", 0.3333, 0.1667, 0.358], ["Ga", 0.5, 0.5, 0.358], ["Ga", 0.6667, 0.8333, 0.358], ["Ga", 0.5, 0.0, 0.358], ["Ga", 0.6667, 0.3333, 0.358], ["Ga", 0.8333, 0.6667, 0.358], ["Ga", 0.8333, 0.1667, 0.358], ["N", 0.1667, 0.6667, 0.3451], ["N", 0.3333, 1.0, 0.3451], ["N", 0.1667, 0.1667, 0.3451], ["N", 0.3333, 0.5, 0.3451], ["N", 0.5, 0.8333, 0.3451], ["N", 0.5, 0.3333, 0.3451], ["N", 0.6667, 0.6667, 0.3451], ["N", 0.8333, 1.0, 0.3451], ["N", 0.6667, 0.1667, 0.3451], ["N", 0.8333, 0.5, 0.3451], ["N", 0.0, 0.8333, 0.3451], ["N", 1.0, 0.3333, 0.3451], ["H", 0.3333, 1.0, 0.3244], ["H", 0.1667, 0.1667, 0.3244], ["H", 0.3333, 0.5, 0.3244], ["H", 0.5, 0.8333, 0.3244], ["H", 0.6667, 0.6667, 0.3244], ["H", 0.6667, 0.1667, 0.3244], ["H", 0.8333, 0.5, 0.3244], ["H", 0.0, 0.8333, 0.3244], ["H", 1.0, 0.3333, 0.3244], ["Ga", 0.9976, 0.4967, 0.0013], ["Ga", 0.1578, 0.8287, 0.9988], ["Ga", 0.9999, 0.0022, 0.9991], ["Ga", 0.1672, 0.337, 0.0002], ["Ga", 0.3323, 0.6662, 0.9989], ["Ga", 0.3303, 0.1671, 0.9985], ["Ga", 0.501, 0.5008, 0.0001], ["Ga", 0.6678, 0.8344, 0.0004], ["Ga", 0.4979, 0.999, 0.0012], ["Ga", 0.6623, 0.3293, 0.9992], ["Ga", 0.8325, 0.6669, 0.0], ["Ga", 0.8325, 0.1666, 0.0023], ["N", 0.1648, 0.6657, 0.0128], ["N", 0.3279, 0.9974, 0.0115], ["N", 0.1679, 0.17, 0.0126], ["N", 0.3354, 0.5027, 0.0129], ["N", 0.4986, 0.8317, 0.0128], ["N", 0.4975, 0.3309, 0.0126], ["N", 0.6679, 0.669, 0.0131], ["N", 0.833, 0.0003, 0.0137], ["N", 0.6636, 0.1662, 0.0138], ["N", 0.8294, 0.497, 0.0125], ["N", 0.9974, 0.8335, 0.0131], ["N", 0.9992, 0.3327, 0.0138], ["Ga", 0.167, 0.6671, 0.0523], ["Ga", 0.3319, 0.9997, 0.0519], ["Ga", 0.167, 0.1671, 0.0521], ["Ga", 0.3339, 0.5007, 0.0523], ["Ga", 0.4998, 0.8326, 0.0524], ["Ga", 0.4994, 0.3327, 0.0521], ["Ga", 0.6671, 0.6673, 0.0525], ["Ga", 0.8337, 0.9996, 0.0528], ["Ga", 0.6662, 0.1671, 0.0529], ["Ga", 0.8323, 0.4995, 0.0523], ["Ga", 0.9998, 0.8336, 0.0523], ["Ga", 0.0003, 0.3334, 0.0531], ["N", 0.0, 0.5, 0.0656], ["N", 0.1667, 0.8333, 0.0656], ["N", 0.0, 0.0, 0.0656], ["N", 0.1667, 0.3333, 0.0656], ["N", 0.3333, 0.6667, 0.0656], ["N", 0.3333, 0.1667, 0.0656], ["N", 0.5, 0.5, 0.0656], ["N", 0.6667, 0.8333, 0.0656], ["N", 0.5, 0.0, 0.0656], ["N", 0.6667, 0.3333, 0.0656], ["N", 0.8333, 0.6667, 0.0656], ["N", 0.8333, 0.1667, 0.0656], ["Ga", 0.0, 0.5, 0.1053], ["Ga", 0.1667, 0.8333, 0.1053], ["Ga", 0.0, 0.0, 0.1053], ["Ga", 0.1667, 0.3333, 0.1053], ["Ga", 0.3333, 0.6667, 0.1053], ["Ga", 0.3333, 0.1667, 0.1053], ["Ga", 0.5, 0.5, 0.1053], ["Ga", 0.6667, 0.8333, 0.1053], ["Ga", 0.5, 0.0, 0.1053], ["Ga", 0.6667, 0.3333, 0.1053], ["Ga", 0.8333, 0.6667, 0.1053], ["Ga", 0.8333, 0.1667, 0.1053], ["N", 0.1667, 0.6667, 0.1182], ["N", 0.3333, 1.0, 0.1182], ["N", 0.1667, 0.1667, 0.1182], ["N", 0.3333, 0.5, 0.1182], ["N", 0.5, 0.8333, 0.1182], ["N", 0.5, 0.3333, 0.1182], ["N", 0.6667, 0.6667, 0.1182], ["N", 0.8333, 1.0, 0.1182], ["N", 0.6667, 0.1667, 0.1182], ["N", 0.8333, 0.5, 0.1182], ["N", 0.0, 0.8333, 0.1182], ["N", 1.0, 0.3333, 0.1182], ["Ga", 0.1667, 0.6667, 0.1579], ["Ga", 0.3333, 1.0, 0.1579], ["Ga", 0.1667, 0.1667, 0.1579], ["Ga", 0.3333, 0.5, 0.1579], ["Ga", 0.5, 0.8333, 0.1579], ["Ga", 0.5, 0.3333, 0.1579], ["Ga", 0.6667, 0.6667, 0.1579], ["Ga", 0.8333, 1.0, 0.1579], ["Ga", 0.6667, 0.1667, 0.1579], ["Ga", 0.8333, 0.5, 0.1579], ["Ga", 0.0, 0.8333, 0.1579], ["Ga", 1.0, 0.3333, 0.1579], ["N", 0.0, 0.5, 0.1709], ["N", 0.1667, 0.8333, 0.1709], ["N", 0.0, 0.0, 0.1709], ["N", 0.1667, 0.3333, 0.1709], ["N", 0.3333, 0.6667, 0.1709], ["N", 0.3333, 0.1667, 0.1709], ["N", 0.5, 0.5, 0.1709], ["N", 0.6667, 0.8333, 0.1709], ["N", 0.5, 0.0, 0.1709], ["N", 0.6667, 0.3333, 0.1709], ["N", 0.8333, 0.6667, 0.1709], ["N", 0.8333, 0.1667, 0.1709], ["Ga", 0.0, 0.5, 0.2105], ["Ga", 0.1667, 0.8333, 0.2105], ["Ga", 0.0, 0.0, 0.2105], ["Ga", 0.1667, 0.3333, 0.2105], ["Ga", 0.3333, 0.6667, 0.2105], ["Ga", 0.3333, 0.1667, 0.2105], ["Ga", 0.5, 0.5, 0.2105], ["Ga", 0.6667, 0.8333, 0.2105], ["Ga", 0.5, 0.0, 0.2105], ["Ga", 0.6667, 0.3333, 0.2105], ["Ga", 0.8333, 0.6667, 0.2105], ["Ga", 0.8333, 0.1667, 0.2105], ["N", 0.1667, 0.6667, 0.2235], ["N", 0.3333, 1.0, 0.2235], ["N", 0.1667, 0.1667, 0.2235], ["N", 0.3333, 0.5, 0.2235], ["N", 0.5, 0.8333, 0.2235], ["N", 0.5, 0.3333, 0.2235], ["N", 0.6667, 0.6667, 0.2235], ["N", 0.8333, 1.0, 0.2235], ["N", 0.6667, 0.1667, 0.2235], ["N", 0.8333, 0.5, 0.2235], ["N", 0.0, 0.8333, 0.2235], ["N", 1.0, 0.3333, 0.2235], ["H", 0.3333, 1.0, 0.2442], ["H", 0.1667, 0.1667, 0.2442], ["H", 0.3333, 0.5, 0.2442], ["H", 0.5, 0.8333, 0.2442], ["H", 0.6667, 0.6667, 0.2442], ["H", 0.6667, 0.1667, 0.2442], ["H", 0.8333, 0.5, 0.2442], ["H", 0.0, 0.8333, 0.2442], ["H", 1.0, 0.3333, 0.2442], ["O", 0.1623, 0.1647, 0.763], ["O", 0.9925, 0.3015, 0.9123], ["O", 0.6641, 0.0043, 0.6494], ["O", 0.2495, 0.35, 0.6604], ["Ti", 0.6268, 0.1622, 0.7801], ["O", 0.4453, 0.0663, 0.9154], ["Ti", 0.1411, 0.2077, 0.6374], ["Ca", 0.3728, 0.5184, 0.6287], ["O", 0.9, 0.5574, 0.7871], ["O", 0.2746, 0.4921, 0.9129], ["O", 0.3861, 0.9499, 0.8438], ["O", 0.9749, 0.0149, 0.6077], ["O", 0.5429, 0.3588, 0.9176], ["O", 0.737, 0.0908, 0.7673], ["Ca", 0.1244, 0.4791, 0.8773], ["O", 0.6883, 0.6473, 0.9153], ["Ca", 0.9275, 0.9905, 0.6921], ["Ti", 0.3406, 0.3811, 0.7004], ["O", 0.1045, 0.5886, 0.6706], ["O", 0.2017, 0.4226, 0.7091], ["O", 0.7175, 0.0619, 0.9145], ["O", 0.8049, 0.8663, 0.6531], ["O", 0.9575, 0.3744, 0.7549], ["Ca", 0.4193, 0.5649, 0.8105], ["Ti", 0.196, 0.5108, 0.9408], ["O", 0.3718, 0.2343, 0.6955], ["O", 0.6824, 0.8624, 0.9624], ["Ti", 0.8956, 0.5185, 0.752], ["Ca", 0.2906, 0.8551, 0.755], ["Ti", 0.7807, 0.3624, 0.8416], ["O", 0.0425, 0.2346, 0.8631], ["O", 0.2651, 0.6142, 0.8407], ["O", 0.3734, 0.894, 0.6521], ["Ca", 0.6946, 0.4963, 0.6307], ["O", 0.1881, 0.323, 0.6067], ["O", 0.8369, 0.6569, 0.9623], ["Ca", 0.1476, 0.6657, 0.6288], ["O", 0.9911, 0.4851, 0.963], ["O", 0.8586, 0.6686, 0.6076], ["Ca", 0.2679, 0.0108, 0.6823], ["Ti", 0.9103, 0.1399, 0.8927], ["O", 0.6469, 0.3133, 0.9612], ["O", 0.6874, 0.3216, 0.7605], ["O", 0.0668, 0.6547, 0.7383], ["O", 0.9082, 0.2919, 0.8171], ["O", 0.4868, 0.5518, 0.6917], ["O", 0.3322, 0.1689, 0.9601], ["Ca", 0.3595, 0.0451, 0.6208], ["O", 0.5035, 0.7225, 0.6545], ["O", 0.509, 0.9992, 0.9632], ["O", 0.3207, 0.6674, 0.9614], ["O", 0.6088, 0.6542, 0.7821], ["Ti", 0.6626, 0.525, 0.9405], ["O", 0.7057, 0.8155, 0.7046], ["Ca", 0.3161, 0.8478, 0.9367], ["O", 0.8431, 0.5252, 0.9209], ["Ti", 0.3109, 0.3241, 0.7693], ["Ti", 0.7939, 0.2327, 0.7309], ["O", 0.7747, 0.0675, 0.8618], ["O", 0.8097, 0.1625, 0.9651], ["Ti", 0.8293, 0.3188, 0.6186], ["Ti", 0.3564, 0.7912, 0.8255], ["O", 0.7024, 0.4728, 0.8382], ["O", 0.9875, 0.474, 0.6048], ["O", 0.0457, 0.8732, 0.6831], ["Ca", 0.5948, 0.9532, 0.7013], ["O", 0.6337, 0.2195, 0.8153], ["Ti", 0.9943, 0.6265, 0.9435], ["O", 0.17, 0.8569, 0.6066], ["O", 0.417, 0.3348, 0.799], ["O", 0.4394, 0.053, 0.778], ["O", 0.5351, 0.5142, 0.9641], ["O", 0.1274, 0.797, 0.9615], ["O", 0.2563, 0.738, 0.7933], ["O", 0.5029, 0.9875, 0.6037], ["O", 0.8609, 0.1424, 0.711], ["O", 0.9137, 0.0423, 0.8103], ["Ca", 0.7029, 0.497, 0.8832], ["O", 0.7374, 0.6073, 0.6704], ["Ca", 0.9885, 0.2114, 0.7767], ["Ti", 0.5022, 0.8697, 0.6318], ["O", 0.8415, 0.3923, 0.7112], ["Ca", 0.143, 0.1872, 0.9371], ["Ca", 0.6093, 0.6341, 0.7373], ["O", 0.5205, 0.8038, 0.8184], ["Ca", 0.9934, 0.8556, 0.6348], ["O", 0.9696, 0.1464, 0.6537], ["Ca", 0.9897, 0.3522, 0.6815], ["Ca", 0.8173, 0.314, 0.9304], ["Ca", 0.6687, 0.4864, 0.7932], ["Ca", 0.5692, 0.0586, 0.876], ["O", 0.3882, 0.7836, 0.7229], ["O", 0.7701, 0.5665, 0.7354], ["O", 0.9707, 0.0341, 0.9067], ["Ca", 0.9478, 0.6399, 0.6958], ["O", 0.2347, 0.4323, 0.7808], ["O", 0.4219, 0.4048, 0.7377], ["Ti", 0.8082, 0.9996, 0.6294], ["O", 0.6078, 0.1369, 0.7198], ["Ti", 0.6554, 0.711, 0.6739], ["Ti", 0.4836, 0.2057, 0.9389], ["Ti", 0.6716, 0.0102, 0.9495], ["Ca", 0.5976, 0.3375, 0.7183], ["Ca", 0.0646, 0.534, 0.8108], ["O", 0.169, 0.3617, 0.9635], ["O", 0.0058, 0.0123, 0.9631], ["Ca", 0.3148, 0.6495, 0.6869], ["O", 0.347, 0.6886, 0.6081], ["O", 0.6733, 0.3167, 0.604], ["Ca", 0.1873, 0.5367, 0.7456], ["O", 0.5197, 0.4841, 0.6064], ["O", 0.7073, 0.29, 0.8746], ["O", 0.8199, 0.3529, 0.6519], ["O", 0.2103, 0.0902, 0.6426], ["O", 0.9559, 0.4924, 0.8519], ["Ca", 0.3967, 0.1279, 0.8173], ["Ti", 0.9106, 0.1537, 0.8361], ["Ca", 0.7041, 0.8822, 0.7929], ["O", 0.6677, 0.8661, 0.6063], ["O", 0.132, 0.6341, 0.9206], ["O", 0.8343, 0.163, 0.6051], ["Ca", 0.8515, 0.8522, 0.9359]]}, "definitions": "The barrier for holes is the channel's valence edge less the insulator's, and that for electrons is the insulator's conduction edge less the channel's. By our own rule, the glass's valence edge passes over one filled level for every 20 anions, which in oxides usually puts it 0.2 to 0.7 eV under the highest, and with nitrogen can put it further. Its conduction edge passes over up to as many empty levels that are spread over fewer than ten atoms.", "run_times": ["r²SCAN and HSE06 on the channel's crystal (4 atoms): 11 s on 16 vCPUs (Intel Xeon).", "melt, quench and vibrations of the glass with PET-MAD, 6 runs (108 atoms): 1,828 to 1,943 s each on 4 vCPUs (AMD EPYC).", "r²SCAN relaxation of the glass in the DFT code, 6 runs (108 atoms): 170 to 753 s each on 16 vCPUs (AMD EPYC, Intel Xeon).", "levels of the glass in the DFT code, once with HSE06 and twice with dielectric-dependent PBE0, 6 runs (108 atoms): 351 to 775 s each on 16 vCPUs (AMD EPYC, Intel Xeon).", "melt and quench of the insulator on the channel with PET-MAD, 10 runs (290 atoms): 640 to 1,522 s each on 16 vCPUs (AMD EPYC, Intel Xeon).", "r²SCAN relaxation of the stack in the DFT code, 10 runs (380 atoms): 439 to 1,402 s each on 16 vCPUs (Intel Xeon)."]}